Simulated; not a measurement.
{"formula": "RuTa3S8", "space_group": "Imm2", "property": "Mössbauer parameters", "of": {"nucleus": "99Ru"}, "method": {"name": "r²SCAN+rVV10", "program": "dft", "known_error": "In our tests its isomer shifts missed 11 measured ones by 0.06 mm/s on average, of a range of 1.9."}, "notes": ["The parameters are for atoms at rest. Velocities are for the γ ray of 89.4 keV. The coupling is eQVzz, for the excited level's tabulated quadrupole moment Q of +231 mb (Stone, IAEA, INDC(NDS)-0833, 2021).", "The hyperfine field rests on the calculated magnetic order, leaves out its orbital and dipolar parts, which can be as large, and isn't given as a value. In our tests on two oxides, with parallel spins, it was 0.9 and 2.9 times the measured one.", "The isomer shift is against Ru metal, from the density at the nucleus by a straight line that is fitted to the measured shifts of 11 sites. Four of those are complex ions, which we calculated in salts of our own choice. We haven't compared this nucleus's calculated couplings with measured ones.", "Spin–orbit coupling is left out, which can move the gradients at and beside Ta. In our tests it moved some heavy elements' by next to nothing, and Bi's in Bi₂Se₃ by over half.", "The gradients are those of the magnetic state, whose order, uneven filling of the orbitals or slight distortion can give a site a gradient or an asymmetry that the structure's symmetry forbids.", "The remaining notes are on the crystal's structure and ground state.", "r²SCAN+rVV10 can give a metal moments that are too large, or that the real one lacks, and can choose the wrong order."], "caution": "Some of these results are doubtful; see the notes after them.", "values": {"sites": {"Ru": {"isomer_shift_mm_per_s": -0.45, "quadrupole_coupling_mm_per_s": -0.21, "Vzz_1e21_V_per_m2": -2.68, "asymmetry": 0.56, "Vzz_axis": "along b", "contact_hyperfine_field_T": null}}}, "structure": {"cell": {"a": 3.326, "b": 24.214, "c": 5.633}, "sites": [["Ru", "2a", 0, 0, 0], ["Ta", "2b", 0, 0.5, -0.0073], ["Ta", "4d", 0, 0.2503, 0.0081], ["S", "4d", 0, 0.0639, 0.3253], ["S", "4d", 0, 0.1849, 0.6748], ["S", "4d", 0, 0.3142, 0.6732], ["S", "4d", 0, 0.4397, 0.3386]], "relaxed_in": "r²SCAN+rVV10", "starting_structure": "a calculated one, made by putting other elements into a structure from the Materials Project or the Crystallography Open Database and relaxing it with the learned potential PET-OMat"}, "ground_state": {"method": "r²SCAN+rVV10", "program": "dft", "energy_above_hull_meV_per_atom": 50, "magnetic_order": "antiferromagnetic"}, "notes_on_the_results": {"notes": ["At Ru, a coarser mesh of k-points changes the quadrupole coupling by 0.03 mm/s.", "At Ru the calculation gives a contact hyperfine field of size 0.2 T.", "By Löwdin's projections, Ru's d orbitals hold 7.09 electrons, and dxy + dx²−y² − (dxz + dyz)/2 − dz² is +0.13, with z along the axis of Vzz. These counts move charge from anions to cations, so they compare only between sites with like neighbours, and to about 0.03 electron. A positive imbalance makes Vzz more positive, but uneven p orbitals, which aren't counted, often outweigh it."]}, "run_times": {"this_property": ["r²SCAN+rVV10 single point with electric field gradients, 2 runs (24 atoms, spin-polarised): 2.8 min (225 k-points) and 3.7 min (480 k-points) on 16 vCPUs (AMD EPYC).", "r²SCAN+rVV10 single point (24 atoms, 324 k-points, spin-polarised): 4.3 min on 16 vCPUs (AMD EPYC).", "Together these used 2.9 vCPU-hours."]}}